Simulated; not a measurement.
{"formula": "NaBa4B10O18ClF2", "space_group": "P2_1/c", "property": "elastic stiffness", "method": {"name": "r²SCAN, from the stresses under strains of about 1% with the atoms relaxed, at 0 K", "program": "dft", "known_error": "In our tests of r²SCAN on semiconductors and insulators without moments, the bulk modulus was typically 6% from the measured one (167 crystals), and the shear modulus 4%, mostly too high (57)."}, "notes": ["The constants are the independent ones, in Voigt's notation, with x along a and y in the plane of a and b.", "The first three moduli are a polycrystal's, as Hill's means of Reuss's and Voigt's bounds, and they give the sound speeds and the Debye temperature. The hydrostatic bulk modulus is a single crystal's, in the limit of zero pressure. The minimum conductivity is Cahill's estimate of what vibrations alone would carry in the same solid fully disordered, at high temperature, and isn't the crystal's.", "An elastically stable crystal can still have unstable vibrations.", "The remaining notes are on the crystal's structure and ground state.", "The gap in r²SCAN is typically 20 to 30% too narrow, by our tests."], "caution": "Some of these results are doubtful; see the notes after them.", "structure": {"cell": {"a": 6.74, "b": 11.453, "c": 13.118, "beta": 118.99}, "sites": [["Na", "2a", 0, 0, 0], ["Ba", "4e", 0.3023, 0.0319, 0.8034], ["Ba", "4e", 0.3595, 0.2049, 0.5309], ["B", "4e", 0.053, 0.2012, 0.1947], ["B", "4e", 0.1607, 0.7188, 0.6993], ["B", "4e", 0.2172, 0.7274, 0.5263], ["B", "4e", 0.2556, 0.0088, 0.2562], ["B", "4e", 0.4821, 0.191, 0.2877], ["O", "4e", 0.0404, 0.2487, 0.2943], ["O", "4e", 0.0549, 0.0678, 0.196], ["O", "4e", 0.0775, 0.6996, 0.5709], ["O", "4e", 0.1531, 0.7327, 0.4117], ["O", "4e", 0.2644, 0.24, 0.1989], ["O", "4e", 0.2698, 0.6091, 0.764], ["O", "4e", 0.3429, 0.695, 0.2472], ["O", "4e", 0.4455, 0.7432, 0.6023], ["O", "4e", 0.4566, 0.0672, 0.3111], ["Cl", "2c", 0, 0, 0.5], ["F", "4e", 0.3392, 0.0596, 0.0224]], "relaxed_in": "r²SCAN", "starting_structure": "a measured one from the Crystallography Open Database"}, "values": {"bulk_modulus_GPa": 78.8, "shear_modulus_GPa": 35.4, "young_modulus_GPa": 92.4, "poisson_ratio": 0.3, "elastically_stable": true, "elastic_constants_GPa": {"C11": 160, "C12": 37.6, "C13": 53.0, "C22": 129, "C23": 42.5, "C33": 164, "C44": 22.4, "C55": 61.3, "C66": 21.1, "C15": -4.9, "C25": 11.7, "C35": 6.9, "C46": 10.4}, "density_g_per_cm3": 3.91, "hydrostatic_bulk_modulus_GPa": 77.8, "bulk_modulus_bounds_GPa": [77.8, 79.8], "shear_modulus_bounds_GPa": [28.6, 42.2], "universal_anisotropy_index": 2.4, "bulk_over_shear_modulus": 2.23, "young_moduli_along_x_y_z_GPa": [137, 112, 138], "linear_compressibilities_along_x_y_z_per_TPa": [3.73, 5.64, 3.49], "longitudinal_sound_speed_km_per_s": 5.68, "transverse_sound_speed_km_per_s": 3.01, "mean_sound_speed_km_per_s": 3.37, "debye_temperature_K": 434, "minimum_lattice_thermal_conductivity_W_per_m_K": 1.2}, "ground_state": {"method": "r²SCAN", "program": "dft", "energy_above_hull_meV_per_atom": 0, "magnetic_order": "none"}, "notes_on_the_results": {"notes": ["The crystal is so anisotropic that its polycrystal's shear modulus, and what follows from that, is only a rough guide."]}, "run_times": {"this_property": ["r²SCAN relaxation in a fixed cell for the elastic constants, 5 runs (72 atoms, 24 k-points): from 33 s to 2.2 min (both of those: 6 steps) on 16 vCPUs (Intel Xeon), summing to 6.8 min.", "r²SCAN relaxation in a fixed cell for the elastic constants, 4 runs (72 atoms, 24 k-points, 6 steps): 6 to 7 s each on one H100 GPU, summing to 26 s.", "Together these used 1.8 vCPU-hours and 26 s of an H100."]}}